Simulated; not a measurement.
{"formula": "HfZr2IrAg2Al3", "space_group": "Amm2", "property": "Mössbauer parameters", "of": {"nucleus": "193Ir"}, "method": {"name": "r²SCAN", "program": "dft", "known_error": "These runs use's own PAW data, which differ from the ground state's."}, "notes": ["Spin–orbit coupling is left out, which can move the gradients at and beside Hf and Ir. In our tests it moved some heavy elements' by next to nothing, and Bi's in Bi₂Se₃ by over half."], "structure": {"cell": {"a": 4.19, "b": 11.555, "c": 6.748}, "sites": [["Hf", "2a", 0, 0, 0], ["Zr", "4d", 0, 0.203, 0.3935], ["Ir", "2a", 0, 0, 0.6023], ["Ag", "4e", 0.5, 0.1643, 0.0959], ["Al", "2b", 0.5, 0, 0.3612], ["Al", "4e", 0.5, 0.1196, 0.7153]], "relaxed_in": "r²SCAN", "starting_structure": "a calculated one from the Open Quantum Materials Database"}, "values": {"sites": {"Ir": {"isomer_shift_mm_per_s": 1.4, "quadrupole_splitting_mm_per_s": -2.2, "Vzz_1e21_V_per_m2": -14.3, "asymmetry": 0.01, "Vzz_axis": "along a"}}}, "ground_state": {"method": "r²SCAN", "program": "dft", "energy_above_hull_meV_per_atom": 75, "magnetic_order": "none"}, "notes_on_the_results": {"notes": ["The parameters are for atoms at rest. Velocities are for the γ ray of 73 keV. The splitting has the sign of eQVzz, for the ground level's tabulated quadrupole moment Q of +751 mb (Stone, IAEA, INDC(NDS)-0833, 2021).", "By Löwdin's projections in the DFT code, Ir's d orbitals hold 8.06 electrons, and dxy + dx²−y² − (dxz + dyz)/2 − dz² is −0.03, with z along the axis of Vzz. These counts move charge from anions to cations, so they compare only between sites with like neighbours, and to about 0.03 electron. A positive imbalance makes Vzz more positive, but uneven p orbitals, which aren't counted, often outweigh it.", "The isomer shift is against Ir metal, from the density at the nucleus by a straight line that is fitted to the measured shifts of 7 sites. So few sites make the known error itself unsure, and five of them are complex ions, which we calculated in salts of our own choice."]}, "run_times": {"this_property": ["r²SCAN single point with electric field gradients (9 atoms, 2,496 k-points): 4.7 min on 4 vCPUs (Intel Xeon).", "r²SCAN single point with electric field gradients on a coarser k-mesh as a check (9 atoms, 1,152 k-points): 2.0 min on 4 vCPUs (Intel Xeon).", "r²SCAN single point (9 atoms, 540 k-points): 45 s on 4 vCPUs (AMD EPYC).", "Together these used 30 vCPU-minutes."]}}